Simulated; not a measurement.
{"formula": "Eu5(BO3)3Cl", "space_group": "C222_1", "property": "Bader charges", "method": {"name": "r²SCAN, with Bader's analysis of the density", "program": "our DFT code", "known_error": "In our tests on over 100 crystals, our DFT code's and VASP's mean charges of an element differed by 0.01 e in the median, and by about 0.3 e at most, in perchlorates, where our DFT code's match a calculation with all the electrons."}, "notes": ["A Bader charge is not an oxidation state: in a salt it's usually smaller, and in an alloy it also counts how the atoms share the space.", "Our own script averages the atoms' charges, and gives any maximum of the density on a bond between two like atoms of a non-metal or metalloid to those atoms.", "The remaining notes are on the crystal's structure and ground state.", "r²SCAN can make the volume of a compound of divalent Eu 5% too small.", "r²SCAN puts europium's filled 4f states too high, so the real gap may be much wider than r²SCAN's.", "r²SCAN can choose the wrong magnetic order, or give one to a crystal that really has none."], "caution": "The crystal's structure or ground state is in some doubt; see the notes after the results.", "structure": {"cell": {"a": 9.958, "b": 14.168, "c": 7.365}, "sites": [["Eu", "4a", 0.238, 0, 0], ["Eu", "4b", 0, 0.3645, 0.25], ["Eu", "4b", 0, 0.6372, 0.25], ["Eu", "8c", 0.1325, 0.1272, 0.5616], ["B", "4a", 0.6289, 0, 0], ["B", "8c", 0.1988, 0.2129, 0.9698], ["O", "4a", 0.4891, 0, 0], ["O", "8c", 0.1196, 0.147, 0.8848], ["O", "8c", 0.1469, 0.3005, 0.0117], ["O", "8c", 0.1676, 0.3074, 0.5096], ["O", "8c", 0.1952, 0.4994, 0.1638], ["Cl", "4b", 0, 0.0507, 0.25]], "relaxed_in": "r²SCAN", "starting_structure": "a calculated one from the Materials Project"}, "values": {"mean_charges_e": {"Eu": 1.61, "B": 2.39, "O": -1.6, "Cl": -0.83}, "mean_basin_volumes_Å3": {"Eu": 18.4, "B": 1.7, "O": 15.1, "Cl": 27.1}}, "ground_state": {"method": "r²SCAN", "program": "our DFT code", "energy_above_hull_meV_per_atom": 26, "magnetic_order": "ferromagnetic"}, "notes_on_the_results": {"notes": ["The remaining notes are on the crystal's structure and ground state.", "Going by its formulas, the lowest mixture of competing phases holds more trivalent Eu than the crystal does. r²SCAN binds that ion too weakly, and so puts the crystal too low against that mixture."]}, "run_times": {"this_property": ["Our DFT code, r²SCAN single point with Bader charges (36 atoms, 96 k-points, spin-polarised): 3.0 min on 16 vCPUs (AMD EPYC)."]}}